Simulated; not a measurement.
{"formula": "CuInSeS", "space_group": "Cc", "property": "Raman spectrum", "method": {"name": "harmonic modes at Γ, from force constants, Born charges and Raman tensors by perturbation theory in r²SCAN, with Placzek's formula for a powder's areas at 532 nm and 300 K, off resonance", "program": "The DFT code, with our own scripts for the modes, their symmetries and their areas", "known_error": "In our tests on 40 insulators, half of 110 measured Raman lines were met within 1.4%, and nine in ten within 7%."}, "notes": ["Strongest means of largest area. Widths aren't calculated, and a narrow line may stand taller.", "Only a few kinds of bond are examined in naming a mode's motion, so it may also stretch others.", "Copper's filled 3d levels lie too high in r²SCAN, which often makes the gap far too narrow, so the electrons' response may be several times too large.", "Stability away from Γ wasn't calculated.", "The remaining notes are on the crystal's structure and ground state.", "r²SCAN puts Cu's and Ag's filled d levels too high, so such a compound's gap is typically 0.6 to 1.1 eV too narrow, and can close."], "caution": "Some of these results are doubtful; see the notes after them.", "values": {"lines_allowed_by_symmetry": 21, "strongest_line_cm-1": null, "strongest_line_percent_of_area": null, "strongest_line_efficiency_1e-9_per_cm_per_sr": null, "total_efficiency_1e-9_per_cm_per_sr": null, "lines": [{"frequency_cm-1": 63, "symmetry": "A′", "area_percent_of_strongest": null, "kinetic_energy_and_motion": "Cu 49%, In 27%, Se 21%"}, {"frequency_cm-1": 65, "symmetry": "A″", "area_percent_of_strongest": null, "kinetic_energy_and_motion": "Cu 50%, In 24%, Se 20%"}, {"frequency_cm-1": 76, "symmetry": "A′", "area_percent_of_strongest": null, "kinetic_energy_and_motion": "In 48%, Cu 36%"}, {"frequency_cm-1": 78, "symmetry": "A″", "area_percent_of_strongest": null, "kinetic_energy_and_motion": "In 49%, Cu 28%, Se 18%"}, {"frequency_cm-1": 80, "symmetry": "A′", "area_percent_of_strongest": null, "kinetic_energy_and_motion": "Cu 41%, In 38%"}, {"frequency_cm-1": 88, "symmetry": "A″", "area_percent_of_strongest": null, "kinetic_energy_and_motion": "In 45%, Cu 39%"}, {"frequency_cm-1": 130, "symmetry": "A″", "area_percent_of_strongest": null, "kinetic_energy_and_motion": "Cu 70%, In 21%"}, {"frequency_cm-1": 134, "symmetry": "A′", "area_percent_of_strongest": null, "kinetic_energy_and_motion": "Cu 73%, In 20%"}, {"frequency_cm-1": 157, "symmetry": "A″", "area_percent_of_strongest": null, "kinetic_energy_and_motion": "Cu 60%, In 38%"}, {"frequency_cm-1": 163, "symmetry": "A′", "area_percent_of_strongest": null, "kinetic_energy_and_motion": "Se 62%, Cu 34%"}, {"frequency_cm-1": 169, "symmetry": "A″", "area_percent_of_strongest": null, "kinetic_energy_and_motion": "Se 75%, Cu 22%"}, {"frequency_cm-1": 191, "symmetry": "A′", "area_percent_of_strongest": null, "kinetic_energy_and_motion": "Se 68%, In 28%"}, {"frequency_cm-1": 201, "symmetry": "A″", "area_percent_of_strongest": null, "kinetic_energy_and_motion": "Se 78%, In 20%"}, {"frequency_cm-1": 203, "symmetry": "A′", "area_percent_of_strongest": null, "kinetic_energy_and_motion": "Se 64%, In 31%"}, {"frequency_cm-1": 208, "symmetry": "A″", "area_percent_of_strongest": null, "kinetic_energy_and_motion": "Se 60%, In 38%"}, {"frequency_cm-1": 266, "symmetry": "A′", "area_percent_of_strongest": null, "kinetic_energy_and_motion": "S 76%, Cu 17%; stretches Cu–S"}, {"frequency_cm-1": 267, "symmetry": "A″", "area_percent_of_strongest": null, "kinetic_energy_and_motion": "S 89%; stretches Cu–S"}, {"frequency_cm-1": 281, "symmetry": "A′", "area_percent_of_strongest": null, "kinetic_energy_and_motion": "S 86%"}, {"frequency_cm-1": 301, "symmetry": "A′", "area_percent_of_strongest": null, "kinetic_energy_and_motion": "S 86%"}, {"frequency_cm-1": 302, "symmetry": "A″", "area_percent_of_strongest": null, "kinetic_energy_and_motion": "S 90%"}, {"frequency_cm-1": 303, "symmetry": "A″", "area_percent_of_strongest": null, "kinetic_energy_and_motion": "S 88%"}], "optical_modes_by_where_symmetry_allows_them": {"Raman and infrared": "10A′ + 11A″"}, "mean_electronic_permittivity": null}, "structure": {"cell": {"a": 8.006, "b": 8.007, "c": 6.958, "beta": 125.06}, "sites": [["Cu", "4a", 0, 0.1088, 0], ["In", "4a", 0.0193, 0.3709, 0.4992], ["Se", "4a", 0.3713, 0.1419, 0.2489], ["S", "4a", 0.401, 0.3873, 0.7497]], "relaxed_in": "r²SCAN", "starting_structure": "a calculated one from the Open Quantum Materials Database"}, "ground_state": {"method": "r²SCAN", "program": "dft", "energy_above_hull_meV_per_atom": 2, "magnetic_order": "none"}, "notes_on_the_results": {"notes": ["In r²SCAN the crystal has almost no gap, so any laser would be in resonance.", "In r²SCAN the least direct gap is only 0.25 eV, under our limit of 0.3 eV, below which the response to a field may not be converged.", "In r²SCAN the least direct gap is only 0.25 eV, under our limit of 0.7 eV, below which a response of third order depends strongly on the gap, and may not be converged. So the lines' areas, the permittivity and any longitudinal frequency are unsettled, and nothing that rests on them counts as a value.", "By the unsettled areas, the line of largest area, at 191 cm⁻¹ and of symmetry A′, has an efficiency of 52818 × 10⁻⁹ per cm and steradian, and 34% of the area of all the transverse lines. Together, they have 155671 × 10⁻⁹ per cm and steradian.", "In the vibration at 191 cm⁻¹, with the largest move of an atom taken as 0.1 Å, the first-order changes of length include 0.00 to +0.03 Å for Cu–S (2.28 to 2.29 Å long), +0.04 to +0.06 Å for Cu–Se (2.45 to 2.46 Å long) and −0.12 to −0.06 Å for In–Se (2.60 to 2.61 Å long).", "With a least direct gap of only 0.25 eV in r²SCAN, the Raman strengths are rough, and in our test a gap of 1.2 eV gave ZnO the wrong strongest line. They grow fast as a gap narrows, so any error in the gap shows in them, and a laser of 2.33 eV that is near the real gap, or above it, gives other strengths, by resonance.", "Polar modes are given at their transverse frequencies, with only the Raman area that is scattered within about 15 cm⁻¹ of those. Their longitudinal and oblique waves scatter at other frequencies, up to 321 cm⁻¹, and are left out of the lines, the total and the shares."]}, "run_times": {"this_property": ["r²SCAN DFPT Γ-point phonons with their ground state (8 atoms, 200 k-points): 42 s on 16 vCPUs (AMD EPYC).", "r²SCAN DFPT Γ-point phonons, permittivity and Born charges with their ground state (8 atoms, 200 k-points, 847-point k-mesh for the density and further k-points of its own for the field's response): 2.6 min on 16 vCPUs (AMD EPYC).", "r²SCAN DFPT Raman tensors and χ⁽²⁾ with their ground state (8 atoms, 4×4×4 k-mesh, 448-point k-mesh for the density and further k-points of its own for the field's response): 32 min on 16 vCPUs (AMD EPYC).", "Together these used 9.3 vCPU-hours."]}}